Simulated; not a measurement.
{"formula": "Ba2Cu(BO3)2", "space_group": "C2/m", "property": "surface energy and band edges", "of": {"face": "(0 0 1)", "termination": "Ba, with 2 O at 0.27 Å beneath it as cut"}, "method": {"name": "r²SCAN on a slab, with HSE06 for the band edges that are marked so", "program": "dft", "known_error": "Magnets with a gap are untested, and on ten faces of other crystals ionisation energies were on average 0.8 eV too low in r²SCAN and 0.4 eV off in HSE06, and up to 1.7 and 1.1 too low."}, "notes": ["The slab was started in the crystal's magnetic order, and no other was tried at the face.", "The band edges are the crystal's own, and leave out the face's states in the gap.", "The moments are sizes, for each element's outermost atoms, however deep those lie. Each is within a sphere whose radius is about 0.4 of its atom's shortest bond, so a change in that bond at the face changes the value by that alone.", "The cut breaks 14.8 Ba–O (2.81 Å) bonds per nm², for the two new faces together.", "The slab's atoms weren't shaken in DFT, so any distortion that orders the orbitals at the face may have been missed. In our tests with a U on six faces whose ions have a choice of orbitals, shaking lowered two surface energies, by 12 and 23%.", "The slab is bare and stoichiometric. A learned potential (PET-OMat) chose its cut and starting positions, from which r²SCAN relaxed it, with its middle held. A reconstruction may have been missed.", "The remaining notes are on the crystal's structure and ground state.", "r²SCAN can choose the wrong magnetic order, or give one to a crystal that really has none."], "caution": "The crystal's structure or ground state is in some doubt; see the notes after the results.", "structure": {"cell": {"a": 10.695, "b": 5.044, "c": 6.171, "beta": 115.59}, "sites": [["Ba", "4i", 0.1945, 0, 0.6961], ["Cu", "2a", 0, 0, 0], ["B", "4i", 0.4816, 0, 0.2233], ["O", "4i", 0.3447, 0, 0.1709], ["O", "8j", 0.0561, 0.2644, 0.255]], "relaxed_in": "r²SCAN", "starting_structure": "a calculated one from the Alexandria database", "slab": {"atoms": 66, "thickness_A": 16.7, "surface_cell": {"a": 5.91, "b": 9.26, "gamma": 100.0}}}, "values": {"surface_energy_J_per_m2": 0.46, "ionisation_energy_eV": 3.8, "electron_affinity_eV": 2.01, "ionisation_energy_hse06_eV": 4.78, "electron_affinity_hse06_eV": 0.9, "gap_at_face_eV": 1.55, "filled_surface_states_above_valence_top_eV": 0.24, "tensile_surface_stress_averaged_over_directions_N_per_m": 0.7, "outer_atoms_move_out_from_slab_middle_A": {"Ba": -0.07}, "moment_within_spheres_of_topmost_atoms_μB": {"Cu": 0.62}, "their_moment_within_spheres_in_the_crystal_μB": {"Cu": 0.63}}, "ground_state": {"method": "r²SCAN", "program": "dft", "energy_above_hull_meV_per_atom": 6, "magnetic_order": "antiferromagnetic"}, "notes_on_the_results": {"notes": ["The remaining notes are on the crystal's structure and ground state.", "The crystal lies 6 meV per atom above another structure of this formula, one from the Materials Project in space group Pnma.", "Without a U, the gap in r²SCAN of a compound with moments on an open d shell can be several times too narrow."]}, "run_times": {"this_property": ["The learned potential PET-OMat, first guess at the structure, which DFT may not use (22 atoms): 8 s on 4 vCPUs (AMD EPYC).", "The learned potential PET-OMat, screening and relaxations of candidate slabs, 4 runs: from 2.1 min (at most 96 atoms, 1 face) to 6.5 min (at most 96 atoms, 11 faces) on 16 vCPUs (AMD EPYC), summing to 16 min.", "r²SCAN relaxation in a fixed cell, 6 runs (spin-polarised, cell with vacuum): from 36 s (44 atoms, 6 k-points, 5 steps) to 4.0 min (110 atoms, 9 k-points, 7 steps) on 16 vCPUs (Intel Xeon), summing to 12 min.", "r²SCAN single point, 12 runs (spin-polarised): from 7 s (22 atoms, 45 k-points) to 2.3 min (110 atoms, 9 k-points, cell with vacuum) on 16 vCPUs, summing to 9.0 min.", "r²SCAN single point with band energies, 4 runs (spin-polarised): from 6 s (22 atoms, 24 k-points, bands at 1 k-point) to 5.9 min (110 atoms, 9 k-points, bands at 20 k-points, cell with vacuum) on 16 vCPUs, summing to 13 min.", "HSE06 single point with band energies (22 atoms, 24 k-points, bands at 1 k-point, spin-polarised): 37 s on 16 vCPUs (Intel Xeon).", "HSE06 single point, 3 runs (spin-polarised, cell with vacuum): from 81 s (44 atoms, 4 k-points) to 2.3 min (66 atoms, 4 k-points) on 16 vCPUs, summing to 6.0 min.", "Together these used 15 vCPU-hours.", "These runs were for 3 cuts of its faces together."]}}